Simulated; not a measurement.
{"formula": "YIr4Sn6", "space_group": "I-42m", "property": "orbital make-up of the electronic states", "method": {"name": "r²SCAN, with Löwdin's projections of the states", "program": "our DFT code", "known_error": "In our tests on 61 crystals, our DFT code and VASP agreed within 0.05 eV on a centre and 1 point on a share nine times in ten, but another choice of orbitals often changes a share by 10 to 60% of itself, and typically moves a centre by 0.1 eV, or by 0.3 for an early metal's d and 0.7 for a metal's p."}, "notes": ["Our DFT code projects the states on free atoms' orbitals, made orthogonal by Löwdin's method, and our own script averages over energy, so counts and shares are approximate.", "A shell's centre is the mean energy of the middle 80% of its filled states, over all its element's atoms, and its marks are the means around their 10% and 90% points. Its count includes its share of the bonds, so a formally empty shell has one too.", "Energies are from the Fermi level, and states are counted down to −12 eV, or −17 for Y 4d, Sn 5s and Sn 5p. A shell may have gaps between its marks, so its centre is a mean and needn't be a level. Weight in a distant band can pull a mark far out, and the centre too.", "Densities of states are of both spins, and are converged to about 5%, except beside narrow peaks and in dips. Those at the Fermi level are averaged over about 0.1 eV, so beside a steep edge they take in its tail.", "The rest of the states lies in shells that aren't named, such as most elements' outer s, or in no orbital, as between the atoms. Most metals' empty p shells aren't projected on, so their neighbours' counts and shares take in part of that weight.", "The d shell of Y is wide enough to take in part of the neighbours' states, so its weight in the filled states and at the Fermi level can be too high.", "These states are calculated without spin–orbit coupling, which would split Ir 5d and Sn 5p."], "structure": {"cell": {"a": 6.989, "c": 9.668}, "sites": [["Y", "2a", 0, 0, 0], ["Ir", "8i", 0.1892, 0.1892, 0.4231], ["Sn", "4c", 0, 0.5, 0], ["Sn", "8i", 0.1613, 0.1613, 0.7023]], "relaxed_in": "r²SCAN", "starting_structure": "a calculated one from the Alexandria database"}, "values": {"filled_shells": {"Y 4d": {"electrons_per_atom": 1.9, "centre_eV": -3.36, "lower_mark_eV": -7.9, "upper_mark_eV": -0.9}, "Ir 5d": {"electrons_per_atom": 8.2, "centre_eV": -3.52, "lower_mark_eV": -5.9, "upper_mark_eV": -2.0}, "Sn 5s": {"electrons_per_atom": 1.4, "centre_eV": -8.44, "lower_mark_eV": -10.7, "upper_mark_eV": -3.9}, "Sn 5p": {"electrons_per_atom": 2.6, "centre_eV": -4.13, "lower_mark_eV": -8.0, "upper_mark_eV": -1.4}}, "states_at_the_fermi_level_per_eV_per_atom": 0.32, "mean_states_per_eV_per_atom_in_ranges_from_the_fermi_level": {"−1.5 to 0 eV": 0.22, "−0.3 to 0 eV": 0.23, "0 to 0.3 eV": 0.45, "0 to 1.5 eV": 0.53}, "shares_at_the_fermi_level_percent": {"Sn 5p": 36, "Ir 5d": 35, "Y 4d": 18, "Sn 5s": 5, "the rest": 7}, "states_at_the_fermi_level_per_eV_per_atom_of_its_element": {"Y 4d": 0.63, "Ir 5d": 0.31, "Sn 5s": 0.03, "Sn 5p": 0.21}}, "ground_state": {"method": "r²SCAN", "program": "our DFT code", "energy_above_hull_meV_per_atom": 13, "magnetic_order": "none"}, "notes_on_the_results": {"notes": ["Within 1.5 eV of the Fermi level the density of states, per eV and atom and averaged over about 0.1 eV, is highest (0.78) at +1.05 eV. Within 1.5 eV of the Fermi level it is lowest (0.12) at −1.20 eV."]}, "run_times": {"this_property": ["Our DFT code, r²SCAN single point with density of states (11 atoms, 7×7×7 k-mesh, 13×13×13 k-mesh for the density of states): 47 s on 16 vCPUs (AMD EPYC)."]}}